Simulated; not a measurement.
{"formula": "Sr3Bi2O", "space_group": "Cmcm", "property": "surface energy and work function", "of": {"face": "(0 2 1)", "termination": "Bi, with Sr at 0.49 Å beneath it as cut"}, "method": {"name": "r²SCAN+rVV10 on a slab", "program": "dft"}, "notes": ["The cut breaks 17.4 Sr–Bi (3.48 to 3.72 Å) bonds per nm², for the two new faces together.", "The slab is bare and stoichiometric. A learned potential (PET-OMat) chose its cut and starting positions, from which r²SCAN+rVV10 relaxed it.", "The values leave out spin–orbit coupling."], "caution": "Some of these results are doubtful; see the notes after them.", "values": {"surface_energy_J_per_m2": null, "work_function_eV": null}, "structure": {"cell": {"a": 3.886, "b": 25.667, "c": 7.347}, "sites": [["Sr", "4c", 0, 0.2049, 0.25], ["Sr", "8f", 0, 0.4056, 0.5003], ["Bi", "4c", 0, 0.002, 0.25], ["Bi", "4c", 0, 0.8188, 0.25], ["O", "4c", 0, 0.649, 0.25]], "relaxed_in": "r²SCAN+rVV10", "starting_structure": "a calculated one from the Alexandria database", "slab": {"atoms": 24, "thickness_A": 12.8, "surface_cell": {"a": 3.89, "b": 14.91, "gamma": 97.5}}}, "ground_state": {"method": "r²SCAN+rVV10", "program": "dft", "energy_above_hull_meV_per_atom": 42, "magnetic_order": "none"}, "notes_on_the_results": {"notes": ["More than 3.5 Å below the face, neighbouring atoms move 0.5 Å against each other as the slab relaxes, so it may no longer be a piece of this crystal. So its figures are unreliable, and none is given as a value.", "The remaining notes are on the crystal's structure and ground state.", "Spin–orbit coupling takes the ground state's density of states at the Fermi level from 0.15 to 0.18 per eV per atom."], "on_the_method": {"known_error": "None applies, since it gives no value."}}, "run_times": {"this_property": ["The learned potential PET-OMat, first guess at the structure, which DFT may not use (12 atoms): 12 s on 4 vCPUs (AMD EPYC).", "The learned potential PET-OMat, screening and relaxations of candidate slabs, 4 runs (at most 112 atoms): from 26 s (1 face) to 4.3 min (14 faces) on 16 vCPUs (AMD EPYC), summing to 6.9 min.", "r²SCAN+rVV10 relaxation in a fixed cell, 3 runs (cell with vacuum): from 42 s (24 atoms, 30 k-points, 7 steps) to 72 s (24 atoms, 30 k-points, 5 steps) on 16 vCPUs, summing to 3.0 min.", "r²SCAN+rVV10 relaxation in a fixed cell (12 atoms, 50 k-points, cell with vacuum, 4 steps): 30 s on 4 vCPUs (Intel Xeon 6975P-C).", "r²SCAN+rVV10 single point, 3 runs: from 23 s (12 atoms, 672 k-points) to 78 s (48 atoms, 32 k-points, cell with vacuum) on 16 vCPUs, summing to 2.9 min.", "r²SCAN+rVV10 single point, 4 runs: from 41 s (12 atoms, 112 k-points, cell with vacuum) to 2.9 min (12 atoms, 616 k-points) on 4 vCPUs, summing to 7.3 min.", "Together these used 3.9 vCPU-hours.", "These runs were for 4 cuts of its faces together."]}}